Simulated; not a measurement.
{"formula": "Hg2AsCl", "space_group": "Pmma", "property": "band gap", "method": {"name": "HSE06, without phonons or spin–orbit coupling, but for the values that name the coupling", "program": "dft", "known_error": "In our tests on 150 semiconductors to which it gave 1 to 4 eV, HSE06 missed the measured gap by 0.3 eV on average, and was up to about 1 eV too narrow in ionic ones."}, "notes": ["The change that spin–orbit coupling makes to the gap is from HSE06 made self-consistent with it.", "In our tests on 16 gaps under 4 eV, HSE06 with the coupling was 0.2 eV narrower than measured on average, and it can be 1 eV narrower in an ionic crystal."], "structure": {"cell": {"a": 7.08, "b": 4.727, "c": 6.628}, "sites": [["Hg", "2a", 0, 0, 0], ["Hg", "2f", 0.25, 0.5, 0.4056], ["As", "2e", 0.25, 0, 0.268], ["Cl", "2f", 0.25, 0.5, 0.8026]], "relaxed_in": "r²SCAN+rVV10", "starting_structure": "a calculated one from the Alexandria database"}, "values": {"band_gap_eV": 1.01, "gap_type": "direct", "valence_top_at": "Γ", "conduction_bottom_at": "Γ", "least_direct_gap_eV": 1.01, "band_gap_with_spin_orbit_eV": 1.09, "least_direct_gap_with_spin_orbit_eV": 1.09}, "ground_state": {"method": "r²SCAN+rVV10", "program": "dft", "energy_above_hull_meV_per_atom": 30, "band_gap_eV": 0.54, "band_gap_with_spin_orbit_eV": 0.61, "magnetic_order": "none"}, "notes_on_the_results": {"notes": ["The remaining notes are on the crystal's structure and ground state.", "The crystal's relaxation began in space group P2_1/m with 8 atoms in the primitive cell, and ended within 0.03 Å of the higher symmetry of space group Pmma."]}, "run_times": {"this_property": ["HSE06 single point with band energies (8 atoms, 72 k-points, bands at 5 k-points): 27 s on 16 vCPUs (AMD EPYC).", "HSE06 single point (8 atoms, 16 k-points): 22 s on 16 vCPUs (Intel Xeon).", "HSE06+SOC single point (8 atoms, 16 k-points): 1.8 min on 16 vCPUs (Intel Xeon).", "Together these used 42 vCPU-minutes."]}}